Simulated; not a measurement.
{"formula": "Bi2TeSeBr2", "space_group": "P3m1", "property": "electric field gradients and quadrupole couplings", "method": {"name": "r²SCAN+rVV10", "program": "dft", "known_error": "In our tests on 74 crystals, 83 quadrupole couplings of various elements lay typically 10% from the measured ones, and within 25% four times in five, though small ones can be far off."}, "notes": ["The gradients are for atoms at rest. Vzz is the tensor's principal value of largest size. A coupling is the size of eQVzz/h, for the isotope's tabulated quadrupole moment Q (Stone, IAEA, INDC(NDS)-0833, 2021, and for Bi arXiv:2503.19488). A site's number counts its element's sites in the structure's order. The gradients are calculated with harder PAW data than usual, which can change the gradients at elements other than Bi by about a tenth.", "Spin–orbit coupling is left out, which can move the gradients at and beside Bi and Te. In our tests it moved some heavy elements' by next to nothing, and Bi's in Bi₂Se₃ by over half.", "The remaining notes are on the crystal's structure and ground state.", "The ground state's two gaps alone don't show whether spin–orbit coupling has inverted the bands.", "Without spin–orbit coupling, the gap in r²SCAN+rVV10 of a compound of Pb, Bi or Po can be far wider than the real one, as it is in PbTe and Bi₂Te₃.", "With spin–orbit coupling a gap in r²SCAN+rVV10 is usually too narrow, unless the bands are inverted, so it needn't be nearer the real one than the gap without."], "structure": {"cell": {"a": 4.204, "c": 13.073}, "sites": [["Bi", "1a", 0, 0, 0], ["Bi", "1b", "1/3", "2/3", 0.4808], ["Te", "1a", 0, 0, 0.6167], ["Se", "1b", "1/3", "2/3", 0.1145], ["Br", "1c", "2/3", "1/3", 0.3358], ["Br", "1c", "2/3", "1/3", 0.8541]], "relaxed_in": "r²SCAN+rVV10", "starting_structure": "a calculated one from the Open Quantum Materials Database"}, "values": {"sites": {"Bi1": {"Vzz_1e21_V_per_m2": 4.7, "asymmetry": 0.0, "Vzz_axis": "along c", "isotope": "209Bi", "quadrupole_coupling_size_MHz": 48.0, "highest_NQR_line_MHz": 7.99}, "Bi2": {"Vzz_1e21_V_per_m2": 4.07, "asymmetry": 0.0, "Vzz_axis": "along c", "isotope": "209Bi", "quadrupole_coupling_size_MHz": 41.5, "highest_NQR_line_MHz": 6.92}, "Te": {"Vzz_1e21_V_per_m2": -1.27, "asymmetry": 0.0}, "Se": {"Vzz_1e21_V_per_m2": -7.16, "asymmetry": 0.0}, "Br1": {"Vzz_1e21_V_per_m2": 5.18, "asymmetry": 0.0, "isotope": "79Br", "quadrupole_coupling_size_MHz": 38.6, "highest_NQR_line_MHz": 19.3}, "Br2": {"Vzz_1e21_V_per_m2": 5.5, "asymmetry": 0.0, "isotope": "79Br", "quadrupole_coupling_size_MHz": 41.1, "highest_NQR_line_MHz": 20.5}}}, "ground_state": {"method": "r²SCAN+rVV10", "program": "dft", "energy_above_hull_meV_per_atom": 9, "magnetic_order": "none"}, "notes_on_the_results": {"notes": ["By Löwdin's projections, Bi1's p orbital along the axis of Vzz holds 0.73 electrons, and the two across it 0.75 each on average; Bi2's p orbital along the axis of Vzz holds 0.80 electrons, and the two across it 0.82 each on average. These counts move charge from anions to cations, so they compare only between sites with like neighbours, and to about 0.03 electron. In our tests an imbalance of under 0.2 electron followed the gradient poorly."]}, "run_times": {"this_property": ["r²SCAN+rVV10 single point with electric field gradients (6 atoms, 225 k-points, 800 eV cutoff): 1.8 min on 4 vCPUs (Intel Xeon).", "r²SCAN+rVV10 single point (6 atoms, 225 k-points): 31 s on 4 vCPUs (Intel Xeon).", "Together these used 9.3 vCPU-minutes."]}}